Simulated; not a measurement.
{"formula": "SrZnV2O7", "space_group": "P2_1/c", "property": "surface energy and band edges", "of": {"face": "(1 0 -2)", "termination": "O, with O at 0.18 Å and O at 0.75 Å beneath it as cut"}, "method": {"name": "r²SCAN on a slab, with HSE06 for the band edges that are marked so", "program": "dft", "known_error": "In our tests on ten faces, ionisation energies were on average 0.4 eV off in HSE06 and 0.8 in r²SCAN, and up to 1.1 and 1.7 too low (MgO), and seven faces' affinities 0.3 and 0.4 eV off on average, and up to 0.9 and 1.2; the surface energy is untested."}, "notes": ["The band edges are the crystal's own, and leave out the face's states in the gap.", "The cut breaks 8.2 Sr–O (2.52 to 2.64 Å) and 4.1 Zn–O (1.95 Å) bonds per nm², for the two new faces together.", "The slab is bare and stoichiometric. A learned potential (PET-OMat) chose its cut and starting positions, from which r²SCAN relaxed it, with its middle held. A reconstruction may have been missed.", "The remaining notes are on the crystal's structure and ground state.", "In our tests on thirteen oxides of pentavalent V, the gap in r²SCAN was from 13% narrower than the measured one to 30% wider, and more often wider."], "values": {"surface_energy_J_per_m2": 0.59, "ionisation_energy_eV": 7.72, "electron_affinity_eV": 4.52, "ionisation_energy_hse06_eV": 8.49, "electron_affinity_hse06_eV": 4.07, "gap_at_face_eV": 3.09, "filled_surface_states_above_valence_top_eV": 0.11, "tensile_surface_stress_averaged_over_directions_N_per_m": 1.0, "outer_atoms_move_out_from_slab_middle_A": {"O": -0.06}}, "structure": {"cell": {"a": 7.443, "b": 6.67, "c": 13.38, "beta": 117.52}, "sites": [["Sr", "4e", 0.2281, 0.1494, 0.4766], ["Zn", "4e", 0.2093, 0.1088, 0.7329], ["V", "4e", 0.2177, 0.6553, 0.4614], ["V", "4e", 0.3059, 0.5895, 0.7204], ["O", "4e", 0.0168, 0.6789, 0.9202], ["O", "4e", 0.1696, 0.6978, 0.1938], ["O", "4e", 0.2004, 0.0278, 0.8703], ["O", "4e", 0.2283, 0.0872, 0.2819], ["O", "4e", 0.2541, 0.5068, 0.5805], ["O", "4e", 0.4146, 0.698, 0.9927], ["O", "4e", 0.4416, 0.132, 0.6999]], "relaxed_in": "r²SCAN", "starting_structure": "a calculated one from the Materials Project", "slab": {"atoms": 132, "thickness_A": 18.0, "surface_cell": {"a": 6.67, "b": 14.72, "gamma": 90.0}}}, "ground_state": {"method": "r²SCAN", "program": "dft", "energy_above_hull_meV_per_atom": 0, "magnetic_order": "none"}, "run_times": {"this_property": ["The learned potential PET-OMat, first guess at the structure, which DFT may not use (44 atoms): 10 s on 4 vCPUs (AMD EPYC).", "The learned potential PET-OMat, screening and relaxations of candidate slabs, 4 runs: from 4.4 min (at most 128 atoms, 1 face) to 16 min (at most 200 atoms, 7 faces) on 16 vCPUs, summing to 33 min.", "r²SCAN relaxation in a fixed cell, 6 runs (6 k-points, cell with vacuum): from 60 s (88 atoms, 6 steps) to 3.4 min (132 atoms, 7 steps) on 16 vCPUs (Intel Xeon), summing to 13 min.", "r²SCAN single point, 12 runs: from 13 s (88 atoms, 2 k-points, cell with vacuum) to 1.9 min (132 atoms, 6 k-points, cell with vacuum) on 16 vCPUs (Intel Xeon), summing to 9.1 min.", "r²SCAN single point with band energies, 4 runs: from 13 s (44 atoms, 18 k-points, bands at 1 k-point) to 4.0 min (132 atoms, 6 k-points, bands at 14 k-points, cell with vacuum) on 16 vCPUs (Intel Xeon), summing to 11 min.", "r²SCAN single point with band energies (44 atoms, 12 k-points, bands at 1 k-point): 52 s on 4 vCPUs (Intel Xeon).", "HSE06 single point with band energies (44 atoms, 12 k-points, bands at 3 k-points): 38 s on 16 vCPUs (Intel Xeon).", "HSE06 single point, 3 runs (88 atoms, cell with vacuum): from 1.8 min (2 k-points) to 6.0 min (4 k-points) on 16 vCPUs (Intel Xeon), summing to 9.7 min.", "Together these used 21 vCPU-hours.", "These runs were for 3 cuts of its faces together."]}}